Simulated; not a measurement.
{"material": "amorphous Ba₀.₇B₀.₃O₁.₁₅ on Si", "family": "amorphous insulators on silicon, germanium and other cubic channels", "design": {"channel": "Si", "host": "Ba", "guest": "B", "share": 0.3, "nitrogen": 0}, "what": "one cell of amorphous Ba₀.₇B₀.₃O₁.₁₅", "formula": "Ba33B14O54", "method": "Quenched from the melt with the learned potential PET-MAD, which also gave the vibrations, and relaxed with its cell in r²SCAN (our DFT code). The gap with vibrations is from one snapshot, so its difference from the gap at rest is noisy. A gap is at Γ. It passes over one filled level for every 20 anions, and up to as many empty ones that are spread over fewer than ten atoms. The optical permittivity is from r²SCAN in VASP.", "check_against_measurements": {"summary": "This method failed its check, against internal photoemission from one group on 12 channels and photoemission from seven groups on silicon. Between channels, a change in the insulator's conduction edge over the channel's valence edge was 0.68 eV off (root mean square), where 0.5 was allowed and predicting no change gives 0.70. A change of insulator was 0.69 eV off for electrons, against 0.64, and 0.87 for holes, against 0.92. Without silica, both were about twice as far off as predicting no change. Against internal photoemission, the conduction edges of insulators other than silica lay 0.5 eV too low on silicon, on average, and 0.5 eV too high on germanium. Barriers for holes were 0.7 eV too high on average, and Al₂O₃'s and HfO₂'s on silicon 0.9 to 2.3 eV too high. Nine of the alloy channels weren't compared, SiGe among them. The channel's gap, which the barrier for electrons subtracts, is unchecked, as are the density, the permittivity and the bonds.", "properties": {}}, "caveats": ["By our own rule, a cell is partly crystallised if its cations' strongest Bragg peak is over half a perfect crystal's. Glassy ones have 0.15 to 0.4 of it, and some lie between.", "The hybrid's gaps of these glasses can miss those of real films by about 2 eV either way. Silica's is 9.9 eV against a measured 8.9 (Afanas'ev and Stesmans, 2000)."], "quench_ps": 13.8, "partly_crystallised": false, "density_g_cm3": 4.509, "optical_permittivity_zz": 2.938, "gap_ev": {"r2scan": 2.93, "hse06": 3.815, "dielectric_dependent_pbe0": 5.264, "dielectric_dependent_pbe0_with_vibrations": 5.141}, "cations": {"B": {"anions_around": 3.0, "median_bond_angstrom": 1.385}, "Ba": {"anions_around": 5.97, "median_bond_angstrom": 2.732}}, "largest_force_left_ev_angstrom": 0.069, "structure_from_learned_potential": {"lattice_angstrom": [[12.812, 0.0, 0.0], [0.0, 12.812, 0.0], [0.0, 0.0, 12.812]], "sites_fractional": [["O", 0.1418, 0.9392, 0.5435], ["B", 0.9263, 0.3253, 0.3127], ["Ba", 0.3414, 0.1488, 0.6928], ["Ba", 0.8669, 0.9528, 0.0122], ["B", 0.2356, 0.9751, 0.2686], ["O", 0.2256, 0.5556, 0.9251], ["O", 0.2282, 0.5363, 0.7375], ["B", 0.4415, 0.176, 0.9087], ["O", 0.9136, 0.7853, 0.139], ["O", 0.6196, 0.3505, 0.488], ["Ba", 0.0207, 0.9083, 0.3415], ["O", 0.5168, 0.8534, 0.7955], ["O", 0.4446, 0.3978, 0.5314], ["O", 0.5345, 0.1143, 0.2951], ["Ba", 0.1712, 0.3218, 0.2675], ["Ba", 0.0334, 0.245, 0.8647], ["O", 0.5011, 0.2245, 0.5657], ["O", 0.9906, 0.2824, 0.3874], ["Ba", 0.7202, 0.2843, 0.8994], ["O", 0.9068, 0.3282, 0.9765], ["O", 0.4003, 0.5762, 0.9928], ["Ba", 0.3767, 0.9353, 0.8904], ["O", 0.1459, 0.2732, 0.0805], ["Ba", 0.1704, 0.0822, 0.061], ["O", 0.8365, 0.5032, 0.744], ["O", 0.6264, 0.7597, 0.4665], ["Ba", 0.9995, 0.5536, 0.3923], ["O", 0.0188, 0.789, 0.7944], ["O", 0.9145, 0.0277, 0.2095], ["O", 0.2872, 0.6392, 0.261], ["Ba", 0.6983, 0.5496, 0.4781], ["Ba", 0.0436, 0.4516, 0.0404], ["Ba", 0.312, 0.3495, 0.0094], ["O", 0.7316, 0.9849, 0.1968], ["Ba", 0.2517, 0.7675, 0.4295], ["O", 0.948, 0.6319, 0.0371], ["O", 0.2838, 0.7257, 0.9796], ["Ba", 0.5774, 0.0775, 0.093], ["O", 0.0763, 0.7267, 0.3438], ["Ba", 0.4833, 0.8379, 0.6132], ["Ba", 0.2553, 0.4212, 0.5715], ["O", 0.481, 0.0431, 0.5628], ["O", 0.195, 0.9128, 0.1893], ["O", 0.4929, 0.1077, 0.8421], ["Ba", 0.6057, 0.2955, 0.2852], ["B", 0.2188, 0.5598, 0.2838], ["O", 0.0323, 0.0561, 0.9319], ["Ba", 0.0874, 0.1399, 0.4965], ["Ba", 0.7407, 0.756, 0.267], ["B", 0.8811, 0.2149, 0.7063], ["O", 0.6556, 0.111, 0.5557], ["Ba", 0.3709, 0.125, 0.392], ["Ba", 0.8707, 0.6804, 0.8397], ["O", 0.6858, 0.3242, 0.1028], ["B", 0.5247, 0.3288, 0.5297], ["O", 0.494, 0.9025, 0.0397], ["O", 0.3354, 0.1532, 0.9287], ["Ba", 0.0051, 0.9764, 0.7549], ["Ba", 0.3903, 0.8028, 0.1722], ["O", 0.216, 0.9878, 0.7103], ["O", 0.2779, 0.835, 0.624], ["O", 0.8244, 0.5976, 0.3442], ["O", 0.8193, 0.3077, 0.312], ["Ba", 0.8013, 0.2517, 0.504], ["B", 0.2118, 0.9218, 0.6239], ["O", 0.9686, 0.3861, 0.2341], ["O", 0.317, 0.9367, 0.3273], ["B", 0.5367, 0.7464, 0.4069], ["O", 0.8366, 0.1419, 0.7672], ["Ba", 0.7916, 0.4883, 0.1749], ["B", 0.8244, 0.9869, 0.251], ["Ba", 0.1136, 0.7198, 0.1405], ["B", 0.8776, 0.7012, 0.0822], ["B", 0.3099, 0.6224, 0.9679], ["B", 0.212, 0.4915, 0.8315], ["O", 0.764, 0.8527, 0.8684], ["O", 0.4502, 0.7001, 0.452], ["O", 0.1469, 0.5251, 0.2118], ["Ba", 0.6068, 0.7682, 0.948], ["B", 0.5523, 0.1247, 0.5622], ["O", 0.3981, 0.3693, 0.2062], ["O", 0.7714, 0.683, 0.0704], ["Ba", 0.6741, 0.0143, 0.7945], ["O", 0.8404, 0.3183, 0.7127], ["O", 0.4895, 0.2604, 0.9528], ["O", 0.1783, 0.3927, 0.8493], ["O", 0.9652, 0.1938, 0.6439], ["B", 0.8458, 0.4281, 0.6729], ["Ba", 0.5319, 0.4535, 0.0873], ["O", 0.7331, 0.1007, 0.9753], ["O", 0.8262, 0.9403, 0.3497], ["O", 0.1926, 0.0729, 0.289], ["Ba", 0.8541, 0.2086, 0.1222], ["O", 0.2222, 0.51, 0.3824], ["O", 0.8494, 0.4395, 0.5666], ["Ba", 0.6295, 0.9749, 0.3885], ["Ba", 0.4368, 0.5159, 0.3503], ["Ba", 0.1926, 0.7298, 0.7865], ["O", 0.6111, 0.5091, 0.2612], ["O", 0.5358, 0.7863, 0.307], ["O", 0.2427, 0.2313, 0.5378]]}, "structure_after_r2scan": {"lattice_angstrom": [[13.299, -0.363, 0.322], [-0.363, 12.053, 0.33], [0.322, 0.33, 12.772]], "sites_fractional": [["O", 0.122, 0.9229, 0.5303], ["B", 0.919, 0.3008, 0.3086], ["Ba", 0.3369, 0.1417, 0.6852], ["Ba", 0.8335, 0.9412, 0.0112], ["B", 0.2347, 0.9933, 0.2891], ["O", 0.2664, 0.5682, 0.9371], ["O", 0.278, 0.5572, 0.7477], ["B", 0.4623, 0.191, 0.8827], ["O", 0.9276, 0.7984, 0.151], ["O", 0.6399, 0.3519, 0.514], ["Ba", 0.9929, 0.8903, 0.3679], ["O", 0.5207, 0.8509, 0.799], ["O", 0.4736, 0.3885, 0.466], ["O", 0.5493, 0.1339, 0.2935], ["Ba", 0.1514, 0.3098, 0.2767], ["Ba", 0.049, 0.253, 0.8742], ["O", 0.4998, 0.2178, 0.5565], ["O", 0.9752, 0.2627, 0.3899], ["Ba", 0.7288, 0.3112, 0.8861], ["O", 0.9128, 0.3602, 0.9686], ["O", 0.4241, 0.6309, 0.009], ["Ba", 0.3957, 0.9444, 0.9021], ["O", 0.1352, 0.2593, 0.0836], ["Ba", 0.0858, 0.056, 0.1121], ["O", 0.7971, 0.4825, 0.7303], ["O", 0.5926, 0.7372, 0.4836], ["Ba", 0.9819, 0.5264, 0.3957], ["O", 0.0154, 0.7587, 0.8035], ["O", 0.9134, 0.0316, 0.2186], ["O", 0.2778, 0.6506, 0.2575], ["Ba", 0.711, 0.5551, 0.5295], ["Ba", 0.0633, 0.4597, 0.0416], ["Ba", 0.311, 0.3192, 0.0178], ["O", 0.7364, 0.998, 0.1926], ["Ba", 0.2386, 0.7705, 0.4291], ["O", 0.9546, 0.6306, 0.061], ["O", 0.2868, 0.754, 0.9922], ["Ba", 0.5876, 0.1085, 0.0874], ["O", 0.0685, 0.713, 0.3597], ["Ba", 0.4556, 0.813, 0.6288], ["Ba", 0.3036, 0.4546, 0.5612], ["O", 0.4613, 0.0263, 0.5611], ["O", 0.1858, 0.9145, 0.2295], ["O", 0.5143, 0.1279, 0.8152], ["Ba", 0.6234, 0.3249, 0.2927], ["B", 0.2132, 0.5594, 0.2876], ["O", 0.0008, 0.0517, 0.9411], ["Ba", 0.0987, 0.1448, 0.5216], ["Ba", 0.711, 0.7272, 0.2657], ["B", 0.9061, 0.2014, 0.6907], ["O", 0.6357, 0.0884, 0.554], ["Ba", 0.3804, 0.1764, 0.3713], ["Ba", 0.8631, 0.656, 0.8559], ["O", 0.688, 0.3262, 0.0948], ["B", 0.54, 0.324, 0.5149], ["O", 0.512, 0.9135, 0.04], ["O", 0.3578, 0.1629, 0.8981], ["Ba", 0.9799, 0.9601, 0.765], ["Ba", 0.3893, 0.825, 0.1804], ["O", 0.1772, 0.9996, 0.6885], ["O", 0.2571, 0.8423, 0.6236], ["O", 0.8062, 0.5818, 0.3576], ["O", 0.8159, 0.2799, 0.3063], ["Ba", 0.7919, 0.2255, 0.5067], ["B", 0.1854, 0.9216, 0.6131], ["O", 0.9657, 0.3676, 0.2267], ["O", 0.326, 0.9675, 0.3266], ["B", 0.5076, 0.7187, 0.4274], ["O", 0.852, 0.1058, 0.6729], ["Ba", 0.8045, 0.4883, 0.1601], ["B", 0.8188, 0.9865, 0.2542], ["Ba", 0.1145, 0.7292, 0.1553], ["B", 0.8931, 0.7135, 0.0933], ["B", 0.3309, 0.654, 0.9806], ["B", 0.252, 0.5067, 0.8429], ["O", 0.7746, 0.8442, 0.8483], ["O", 0.4206, 0.6652, 0.4743], ["O", 0.1433, 0.5222, 0.2193], ["Ba", 0.6019, 0.7625, 0.95], ["B", 0.5371, 0.1078, 0.5592], ["O", 0.4084, 0.3524, 0.195], ["O", 0.7926, 0.7041, 0.0661], ["Ba", 0.6761, 0.0149, 0.7702], ["O", 0.8502, 0.2973, 0.7088], ["O", 0.5062, 0.2736, 0.939], ["O", 0.2034, 0.4054, 0.8636], ["O", 0.0077, 0.2084, 0.6892], ["B", 0.8444, 0.412, 0.6676], ["Ba", 0.5359, 0.4492, 0.057], ["O", 0.7374, 0.1131, 0.948], ["O", 0.8043, 0.9271, 0.3501], ["O", 0.1906, 0.0925, 0.3074], ["Ba", 0.8488, 0.2084, 0.1066], ["O", 0.2222, 0.5017, 0.3831], ["O", 0.8724, 0.4341, 0.565], ["Ba", 0.6121, 0.9678, 0.3808], ["Ba", 0.4356, 0.5309, 0.3011], ["Ba", 0.1894, 0.7417, 0.8014], ["O", 0.6139, 0.5401, 0.2068], ["O", 0.5101, 0.7589, 0.3229], ["O", 0.2565, 0.2513, 0.5403]]}, "run_times": ["r²SCAN and HSE06 on the channel's crystal in our DFT code (8 atoms): 26 s on 16 vCPUs (Intel Xeon).", "melt, quench and vibrations of the glass with PET-MAD, 6 runs (101 atoms): 914 to 1,956 s each on 4 vCPUs (AMD EPYC, Intel Xeon).", "r²SCAN relaxation of the glass in our DFT code, 6 runs (101 atoms): 551 to 1,514 s each on 16 vCPUs (Intel Xeon).", "levels of the glass in our DFT code, once with HSE06 and twice with dielectric-dependent PBE0, 6 runs (101 atoms): 337 to 526 s each on 16 vCPUs (Intel Xeon).", "melt and quench of the insulator on the channel with PET-MAD, 10 runs (218 atoms): 871 to 1,357 s each on 16 vCPUs (AMD EPYC).", "r²SCAN relaxation of the stack in our DFT code, 10 runs (218 atoms): 170 to 433 s each on 16 vCPUs (AMD EPYC, Intel Xeon)."]}